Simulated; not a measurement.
{"formula": "PtAsP", "space_group": "P2_13", "property": "dielectric response", "method": {"name": "r²SCAN perturbation theory, at 0 K", "program": "dft"}, "notes": ["In our tests on crystals that have gaps under 1.5 eV and no Pb or Bi, the electronic permittivity was up to 40% off.", "The indices and the reflectance, at normal incidence, hold well below the gap and above the vibrations, and the polarisability is by Clausius and Mossotti's relation.", "Tensors have x along a and y in the plane of a and b, and a Born tensor is that of the atom at its site's listed position, with a row for each direction of the field.", "The listed frequencies are harmonic, at Γ and transverse, with each degenerate set given once. Stability away from Γ wasn't calculated.", "The static permittivity is for a cell that keeps its shape, so it leaves out any part from a piezoelectric strain.", "The values leave out spin–orbit coupling."], "caution": "Some of these results are doubtful; see the notes after them.", "values": {"static_permittivity": 23.0, "electronic_permittivity": 19.8, "ionic_permittivity": 3.25, "refractive_index": 4.45, "principal_refractive_indices": [4.448, 4.448, 4.448], "birefringence": 0.0, "reflectance_below_the_gap": 0.401, "electronic_polarisability_Å3_per_formula_unit": 10.4, "static_permittivity_tensor": [[23.0, 0, 0], [0, 23.0, 0], [0, 0, 23.0]], "electronic_permittivity_tensor": [[19.8, 0, 0], [0, 19.8, 0], [0, 0, 19.8]], "born_charges_e": [{"site": "Pt", "mean": -3.56, "tensor": [[-3.56, -0.5, -0.69], [-0.69, -3.56, -0.5], [-0.5, -0.69, -3.56]]}, {"site": "As", "mean": 1.85, "tensor": [[1.85, 0.21, 0.28], [0.28, 1.85, 0.21], [0.21, 0.28, 1.85]]}, {"site": "P", "mean": 1.71, "tensor": [[1.71, 0.2, 0.41], [0.41, 1.71, 0.2], [0.2, 0.41, 1.71]]}], "infrared_active_frequencies_cm-1": [123, 160, 213, 240, 251, 355, 386, 416], "permittivity_that_each_adds": [0.25, 0.12, 1.21, 0.49, 0.55, 0.4, 0.12, 0.1], "other_optical_frequencies_cm-1": [118, 130, 201, 232, 346, 393], "highest_polar_longitudinal_frequency_cm-1": 417}, "structure": {"cell": {"a": 5.866}, "sites": [["Pt", "4a", 0.2591, 0.2591, 0.2591], ["As", "4a", 0.636, 0.636, 0.636], ["P", "4a", 0.8628, 0.8628, 0.8628]], "relaxed_in": "r²SCAN", "starting_structure": "a calculated one from the Materials Project"}, "ground_state": {"method": "r²SCAN", "program": "dft", "energy_above_hull_meV_per_atom": 17, "magnetic_order": "none"}, "notes_on_the_results": {"notes": ["The k-mesh may be coarse for the vibrations. It wasn't refined further, since a small error in their forces would change the static permittivity by under 4%.", "The least direct gap is only 1.45 eV in r²SCAN, whose gaps are usually too narrow, so the electronic permittivity and the figures that grow with it may be too large. In our tests r²SCAN's ε∞ was 7% above measurement in GaAs, but 29% in Cu₂O, whose band edge has d states.", "Of the 3.25 that the ions add to the mean permittivity, 1.21 comes from the vibration at 213 cm⁻¹ (kinetic energy 71% As, 19% Pt and 10% P), 0.55 from that at 251 cm⁻¹ (80% As and 19% Pt) and 0.49 from that at 240 cm⁻¹ (85% As and 13% Pt). The lowest vibration that adds 0.1 or more is at 123 cm⁻¹ (78% Pt and 17% As), and adds 0.25. The polar vibrations' mean frequency, weighted by what each adds and taken over inverse squares, is 216 cm⁻¹.", "The lowest optical vibration's kinetic energy is 75% Pt and 19% As, and the highest one's 84% P and 16% As.", "The remaining notes are on the crystal's structure and ground state.", "At its size, the gap in r²SCAN is typically 20 to 40% too narrow, by our tests, and can be under half the real one."], "on_the_method": {"known_error": "In our tests against measurements, in r²SCAN, electronic permittivities over 5, in transition metals' compounds, were typically 16% too high (12 crystals), and static ones from 20 to 40 were 16% off (20, mostly measured at room temperature)."}}, "run_times": {"this_property": ["r²SCAN DFPT Γ-point phonons, permittivity and Born charges with their ground state (12 atoms, 108 k-points, further k-points of its own for the field's response): 2.8 min on 4 vCPUs (Intel Xeon 6975P-C)."]}}